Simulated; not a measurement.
{"formula": "K3NpPu3S8", "space_group": "R-3m", "property": "band gap", "method": {"name": "HSE06, without phonons or spin–orbit coupling", "program": "dft", "known_error": "We have no test on such magnets, and in our tests on four magnetic dioxides of actinides HSE06 missed the measured gap by 0.3 eV on average."}, "notes": ["The least direct gap is taken within one spin.", "HSE06 with spin–orbit coupling isn't set up here for magnets.", "Spin–orbit coupling, which is left out, splits a partly filled f shell, and may change this gap markedly.", "Coordinates of k are in the reciprocal axes of the conventional cell.", "The remaining notes are on the crystal's structure and ground state.", "A partly filled 5f shell has several states in r²SCAN, and a calculation can end in one that is up to 0.1 eV per atom above the lowest, with another gap and another ranking of the magnetic orders.", "The ground state's moments on neptunium and plutonium are the spins alone, without the orbital moments that spin–orbit coupling brings. The real moments on neptunium and plutonium, and their order, may be quite different, or they may vanish.", "r²SCAN puts the filled 5f levels of neptunium and plutonium too high and the empty ones too low, so the real gap may be much wider than r²SCAN's.", "The ground state's two gaps alone don't show whether spin–orbit coupling has inverted the bands.", "r²SCAN+rVV10 can choose the wrong magnetic order, or give one to a crystal that really has none."], "caution": "The crystal's structure or ground state is in some doubt; see the notes after the results.", "values": {"band_gap_eV": 1.86, "gap_type": "indirect", "valence_top_at": "Γ", "conduction_bottom_at": "zone-boundary point k = (0, 0.5, 1)", "least_direct_gap_eV": 2.05, "least_direct_gap_at": "zone-boundary point k = (0, 0, 1.5)", "band_gap_with_spin_orbit_eV": null}, "structure": {"cell": {"a": 8.207, "c": 21.852}, "sites": [["K", "9d", 0.5, 0, 0.5], ["Np", "3a", 0, 0, 0], ["Pu", "9e", 0.5, 0, 0], ["S", "6c", 0, 0, 0.2653], ["S", "18h", 0.1616, 0.8384, 0.0661]], "relaxed_in": "r²SCAN+rVV10", "starting_structure": "a calculated one from the Alexandria database"}, "ground_state": {"method": "r²SCAN+rVV10", "program": "dft", "energy_above_hull_meV_per_atom": 8, "band_gap_eV": 0.41, "band_gap_with_spin_orbit_eV": 0.27, "magnetic_order": "ferromagnetic", "kind_of_order_is_decided_in_this_method": false}, "notes_on_the_results": {"notes": ["Both edges belong to the majority spin.", "The remaining notes are on the crystal's structure and ground state.", "The magnetic order is undecided, since the states that were compared may fill their orbitals differently.", "A run with spin–orbit coupling can settle in several states, so it was started both afresh and from the saved density of a run without the coupling. The start from the density gives the values with the coupling, since it ended 47 meV per Np or Pu atom below the fresh start, which had no gap, or one under 0.05 eV. These starts can't rule out a still lower state. Each run that read the density was on the DFT code, and its time includes a repeat of the run that saved it."]}, "run_times": {"this_property": ["HSE06 single point with band energies, 2 runs (15 atoms, 16 k-points, bands at 2 k-points, spin-polarised): 2.4 to 4.8 min each on 16 vCPUs (Intel Xeon).", "PBEsol+U single point, 2 runs (15 atoms, 9 k-points, spin-polarised): 14 s to 1.8 min each on 4 vCPUs (AMD EPYC).", "PBEsol+U search for the lowest filling of the orbitals (15 atoms, 9 k-points, spin-polarised, light settings): 93 s on 4 vCPUs (AMD EPYC).", "Together these used 2.2 vCPU-hours."]}}